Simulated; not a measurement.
{"formula": "CaFeO(AsO4)", "space_group": "P2_12_12_1", "property": "orbital make-up of the electronic states", "method": {"name": "r²SCAN+U (U = 2.5 eV on Fe), with Löwdin's projections of the states", "program": "our DFT code", "known_error": "In our tests on eleven compounds of Cr to Ni, VASP's U, which acts on other orbitals than our DFT code's, gave the d states 1 to 9 points more of the valence edge, in one made the lowest empty state another band's, and moved the d states' centre up by up to 0.4 eV and the anion's p down by up to 0.6 in the five where those were compared, while another choice of orbitals often changes a share by 10 to 60% of itself."}, "notes": ["Our DFT code projects the states on free atoms' orbitals, made orthogonal by Löwdin's method, and our own script averages over energy, so counts and shares are approximate.", "A shell's centre is the mean energy of the middle 80% of its filled states, over all its element's atoms, and its marks are the means around their 10% and 90% points. Its count includes its share of the bonds, so a formally empty shell has one too.", "What a shell has below the lowest energy that is counted, as in the 2s bands of N, O and F, is left out, so its count can be short.", "Energies are from the valence-band top, and states are counted down to −12 eV, or −17 for As 4s. A shell may have gaps between its marks, so its centre is a mean and needn't be a level. Weight in a distant band can pull a mark far out, and the centre too.", "The U lowers the filled states of the shell that it acts on and raises the empty ones, so these figures depend on its size.", "The shares of the highest filled and the lowest empty state are means over any states that are degenerate with them. Those within 0.3 eV can differ, since a flatter band nearby can outweigh that state.", "The rest of the states lies in shells that aren't named, such as most elements' outer s, or in no orbital, as between the atoms. Most metals' empty p shells aren't projected on, so their neighbours' counts and shares take in part of that weight.", "The empty d shell of Ca is projected on for the shares, and not for the counts.", "The d shell of Ca is wide enough to take in part of the neighbours' states, so its weight in the filled states can be too high.", "The remaining notes are on the crystal's structure and ground state.", "In our tests on oxides, the gap in r²SCAN with a U missed measured ones by 0.5 eV on average, and was about as often too wide as too narrow.", "r²SCAN+U can choose the wrong magnetic order, or give one to a crystal that really has none."], "structure": {"cell": {"a": 5.905, "b": 7.614, "c": 8.938}, "sites": [["Ca", "4a", 0.0207, 0.1573, 0.1648], ["Fe", "4a", 0.247, 0.2601, 0.5072], ["As", "4a", 0.0218, 0.6017, 0.6943], ["O", "4a", 0.0097, 0.136, 0.4178], ["O", "4a", 0.0092, 0.9237, 0.9215], ["O", "4a", 0.099, 0.7645, 0.5785], ["O", "4a", 0.231, 0.1332, 0.7194], ["O", "4a", 0.2423, 0.577, 0.8137]], "relaxed_in": "r²SCAN+U (U = 2.5 eV on Fe)", "starting_structure": "a calculated one from the Materials Project"}, "values": {"filled_shells": {"Fe 3d": {"electrons_per_atom": 5.7, "centre_eV": -5.72, "lower_mark_eV": -7.1, "upper_mark_eV": -1.7}, "As 4s": {"electrons_per_atom": 0.5, "centre_eV": -9.44, "lower_mark_eV": -9.7, "upper_mark_eV": -7.3}, "As 4p": {"electrons_per_atom": 1.2, "centre_eV": -5.67, "lower_mark_eV": -7.0, "upper_mark_eV": -3.7}, "O 2p": {"electrons_per_atom": 5.1, "centre_eV": -3.2, "lower_mark_eV": -6.6, "upper_mark_eV": -1.2}}, "shares_within_0.3_eV_of_the_valence_band_top_percent": {"O 2p": 66, "Fe 3d": 26, "Ca 3d": 1, "As 4p": 1, "the rest": 6}, "shares_within_0.3_eV_of_the_conduction_band_bottom_percent": {"Fe 3d": 92, "O 2p": 6, "the rest": 1}, "shares_of_the_highest_filled_state_percent": {"O 2p": 71, "Fe 3d": 20, "Ca 3d": 1, "As 4p": 1, "the rest": 6}, "shares_of_the_lowest_empty_state_percent": {"Fe 3d": 93, "O 2p": 4, "As 4p": 1, "the rest": 1}}, "ground_state": {"method": "r²SCAN+U", "program": "our DFT code", "energy_above_hull_meV_per_atom": 49, "magnetic_order": "antiferromagnetic"}, "run_times": {"this_property": ["Our DFT code, r²SCAN+U single point with density of states, 2 runs (32 atoms, 60 k-points, 560-point k-mesh for the density of states, spin-polarised): 14 min each on 16 vCPUs (AMD EPYC).", "Of these, the runs added for the analysis of the shells (methods run: r²SCAN+U) used 3.6 vCPU-hours.", "Of these, the runs added for the analysis of the band edges (methods run: r²SCAN+U) used 3.7 vCPU-hours.", "A calculation may also rest on runs that weren't added for it."]}}